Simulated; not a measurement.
{"formula": "Zr0.9Hf0.1O2", "space_group": "P2_1/c", "property": "random alloy", "of": {"alloy": "Zr1-xHfxO2", "x": 0.1}, "method": {"name": "r²SCAN on a special quasirandom cell of 120 atoms, at 0 K and without the entropy of mixing; the gap is HSE06's without spin–orbit coupling, self-consistent on one k-point, plus what a dense mesh adds in the end members, and with degenerate band edges averaged", "program": "The DFT code, and icet 4.0 for the arrangement"}, "notes": ["A point with no name holds a band edge of an end member, and in the alloy may lie on a valley's slope.", "In our tests two codes' mixing energies differed by up to 1.3 meV per atom, which here would be 0.04 eV in the interaction parameter.", "The cell holds only 4 Hf atoms, so it is a rough stand-in for a random alloy, above all for the bowing.", "The distances are means over each shared site's 7 nearest atoms.", "The formation energy is relative to ω-Zr (lower in r²SCAN than its usual form), hcp Hf and O₂ molecules.", "Our list of phases has no other structure of this formula, so none was compared.", "Coordinates of k are in the reciprocal axes of the conventional cell."], "structure": {"cell": {"a": 5.15, "b": 5.221, "c": 5.327, "beta": 99.42}, "sites": [[{"Zr": 0.9, "Hf": 0.1}, "4e", 0.2239, 0.0421, 0.2904], ["O", "4e", 0.0505, 0.7427, 0.5221], ["O", "4e", 0.431, 0.167, 0.6554]], "relaxed_in": "r²SCAN", "starting_structure": "one between the relaxed ZrO2 and HfO2, both begun in the structure of ZrO2, which is a measured one from the Crystallography Open Database"}, "values": {"band_gap_eV": 5.23, "band_gap_with_spin_orbit_eV": 5.23, "gap_type": "indirect", "valence_top_at": "Γ", "conduction_bottom_at": "zone-boundary point k = (0.5, 0, 0)", "least_direct_gap_eV": 5.28, "gaps_to_the_conduction_edge_at_other_points_eV": {"near k = (0.45, 0, 0.14)": 5.24}, "bowing_at_this_x_eV": 0.31, "end_members_gaps_in_this_structure_eV": {"ZrO2": 5.21, "HfO2": 5.68}, "mixing_energy_meV_per_atom": 0.2, "interaction_parameter_eV_per_shared_site": 0.006, "formation_energy_eV_per_atom": -3.748, "density_g_per_cm3": 6.2, "volume_Å3_per_atom": 11.78, "volume_above_vegards_law_percent": 0.0, "mean_nearest_neighbour_distances_Å": {"Zr–O": 2.16, "Hf–O": 2.15}}, "ground_state": {"method": "r²SCAN", "program": "dft", "energy_above_hull_meV_per_atom": 0}, "notes_on_the_results": {"notes": ["The structure is the supercell's average, in ZrO2's symmetry, and the atoms lie up to 0.02 Å from its sites. A learned potential took the relaxation's first steps, and DFT finished it."], "on_the_method": {"known_error": "In our tests on crystals other than halides to which it gave 4 to 6 eV, HSE06 missed 14 measured band gaps by 0.4 eV on average, nearly always too narrow, and 28 edges of absorption by as much, either way."}}, "run_times": {"this_property": ["r²SCAN single point, 6 runs (12 atoms): from 11 s (280 k-points) to 52 s (72 k-points, spin-polarised) on 4 vCPUs, summing to 2.2 min.", "r²SCAN relaxation, 2 runs (12 atoms, 72 k-points): 70 s (6 steps) and 83 s (7 steps) on 4 vCPUs.", "r²SCAN relaxation (120 atoms, 2×2×2 k-mesh, 6 steps): 9.8 min on 16 vCPUs (AMD EPYC).", "r²SCAN single point with band energies, 3 runs: from 5 s (12 atoms, 72 k-points, bands at 148 k-points) to 85 s (120 atoms, 1 k-point, bands at 4 k-points) on 16 vCPUs, summing to 1.7 min.", "r²SCAN single point with band energies, 7 runs (12 atoms): from 5 s to 16 s (both of those: 72 k-points, bands at 10 k-points) on 4 vCPUs, summing to 59 s.", "The learned potential PET-MAD, relaxations of the shaken end members, with the choice of their supercell (120 atoms): 38 s on 4 vCPUs (Intel Xeon).", "HSE06 single point with band energies, 4 runs (12 atoms, bands at 4 k-points): from 52 s to 81 s (both of those: 10 k-points) on 16 vCPUs (AMD EPYC), summing to 4.2 min.", "icet and the learned potential PET-MAD, search for a special quasirandom structure, and its relaxation to start DFT from (120 atoms): 26 s on 4 vCPUs (Intel Xeon).", "r²SCAN+SOC single point with band energies, 2 runs (12 atoms, 10 k-points, bands at 4 k-points): 40 to 71 s each on 4 vCPUs (AMD EPYC).", "HSE06 single point with unfolded bands (120 atoms, 1 k-point, bands at 4 k-points): 46 min on 16 vCPUs (AMD EPYC).", "Together these used 17 vCPU-hours.", "Its runs, timed or not, include those on its pure end members."]}}